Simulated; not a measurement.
{"material": "amorphous Sc₀.₆Si₀.₄O₁.₀₃N₀.₄₄ on SiGe₃", "family": "amorphous insulators on silicon, germanium and other cubic channels", "design": {"channel": "SiGe3", "host": "Sc", "guest": "Si", "share": 0.4, "nitrogen": 0.3}, "what": "one cell of amorphous Sc₀.₆Si₀.₄O₁.₀₃N₀.₄₄", "formula": "Sc27N19O48Si18", "method": "Quenched from the melt with the learned potential PET-MAD, which also gave the vibrations, and relaxed with its cell in r²SCAN (our DFT code). The gap with vibrations is from one snapshot, so its difference from the gap at rest is noisy. A gap is at Γ. It passes over one filled level for every 20 anions, and up to as many empty ones that are spread over fewer than ten atoms. The optical permittivity is from r²SCAN in VASP.", "check_against_measurements": {"summary": "This method failed its check, against internal photoemission from one group on 12 channels and photoemission from seven groups on silicon. Between channels, a change in the insulator's conduction edge over the channel's valence edge was 0.68 eV off (root mean square), where 0.5 was allowed and predicting no change gives 0.70. A change of insulator was 0.69 eV off for electrons, against 0.64, and 0.87 for holes, against 0.92. Without silica, both were about twice as far off as predicting no change. Against internal photoemission, the conduction edges of insulators other than silica lay 0.5 eV too low on silicon, on average, and 0.5 eV too high on germanium. Barriers for holes were 0.7 eV too high on average, and Al₂O₃'s and HfO₂'s on silicon 0.9 to 2.3 eV too high. Nine of the alloy channels weren't compared, SiGe among them. The channel's gap, which the barrier for electrons subtracts, is unchecked, as are the density, the permittivity and the bonds.", "properties": {}}, "caveats": ["By our own rule, a cell is partly crystallised if its cations' strongest Bragg peak is over half a perfect crystal's. Glassy ones have 0.15 to 0.4 of it, and some lie between.", "The hybrid's gaps of these glasses can miss those of real films by about 2 eV either way. Silica's is 9.9 eV against a measured 8.9 (Afanas'ev and Stesmans, 2000)."], "quench_ps": 13.8, "partly_crystallised": false, "density_g_cm3": 3.345, "optical_permittivity_zz": 4.041, "gap_ev": {"r2scan": 3.682, "hse06": 4.76, "dielectric_dependent_pbe0": 5.495, "dielectric_dependent_pbe0_with_vibrations": 5.197}, "cations": {"Sc": {"anions_around": 5.926, "median_bond_angstrom": 2.144}, "Si": {"anions_around": 4.0, "median_bond_angstrom": 1.674}}, "largest_force_left_ev_angstrom": 0.05, "structure_from_learned_potential": {"lattice_angstrom": [[11.144, 0.0, 0.0], [0.0, 11.144, 0.0], [0.0, 0.0, 11.144]], "sites_fractional": [["O", 0.5088, 0.3412, 0.1288], ["O", 0.7589, 0.1732, 0.3306], ["O", 0.4294, 0.8114, 0.4657], ["N", 0.3968, 0.6151, 0.1857], ["Sc", 0.7184, 0.7568, 0.7113], ["Sc", 0.4007, 0.802, 0.0725], ["Sc", 0.8126, 0.0818, 0.7482], ["Sc", 0.8474, 0.4228, 0.8212], ["N", 0.6234, 0.5439, 0.1052], ["O", 0.1311, 0.0771, 0.5844], ["N", 0.228, 0.181, 0.7927], ["Sc", 0.1746, 0.4969, 0.5969], ["Si", 0.3587, 0.8754, 0.3517], ["N", 0.7787, 0.915, 0.8531], ["O", 0.3394, 0.3023, 0.9701], ["Si", 0.9353, 0.9047, 0.8769], ["Sc", 0.5723, 0.446, 0.7337], ["O", 0.7088, 0.01, 0.1486], ["N", 0.9908, 0.9681, 0.0085], ["Sc", 0.1202, 0.2406, 0.167], ["O", 0.0731, 0.9466, 0.2259], ["Sc", 0.8953, 0.007, 0.2014], ["O", 0.7353, 0.8679, 0.5629], ["Sc", 0.8985, 0.8015, 0.4863], ["O", 0.7466, 0.4292, 0.6766], ["O", 0.2412, 0.7948, 0.3248], ["Sc", 0.382, 0.1186, 0.0309], ["Si", 0.3117, 0.303, 0.828], ["O", 0.4499, 0.9589, 0.9815], ["O", 0.8476, 0.6712, 0.1274], ["O", 0.6213, 0.9875, 0.3864], ["O", 0.9268, 0.026, 0.3933], ["O", 0.4373, 0.7904, 0.6923], ["Sc", 0.8348, 0.3332, 0.2964], ["O", 0.3548, 0.1418, 0.5933], ["N", 0.8754, 0.6839, 0.6295], ["N", 0.0109, 0.5152, 0.7677], ["O", 0.4435, 0.5699, 0.7335], ["O", 0.6038, 0.1519, 0.0003], ["Sc", 0.78, 0.5424, 0.5398], ["Si", 0.6726, 0.2309, 0.8945], ["Si", 0.5722, 0.3834, 0.4218], ["O", 0.065, 0.2816, 0.9969], ["Si", 0.0876, 0.9515, 0.657], ["O", 0.5184, 0.5016, 0.3523], ["N", 0.3107, 0.0069, 0.4062], ["O", 0.7163, 0.4079, 0.4127], ["O", 0.5425, 0.0091, 0.6054], ["Si", 0.1252, 0.954, 0.0877], ["O", 0.1423, 0.2033, 0.359], ["Si", 0.9394, 0.6552, 0.7661], ["Sc", 0.8942, 0.2931, 0.0445], ["Si", 0.6259, 0.4008, 0.0638], ["O", 0.9356, 0.2572, 0.456], ["N", 0.006, 0.7685, 0.8473], ["O", 0.5208, 0.2564, 0.3702], ["O", 0.6487, 0.6838, 0.2859], ["Si", 0.0026, 0.527, 0.3229], ["Sc", 0.3726, 0.9448, 0.5916], ["O", 0.2019, 0.6382, 0.7548], ["Si", 0.0832, 0.3042, 0.4542], ["Sc", 0.6355, 0.9611, 0.98], ["O", 0.8082, 0.6296, 0.8394], ["Sc", 0.6321, 0.877, 0.2498], ["O", 0.7277, 0.3178, 0.1411], ["N", 0.6401, 0.3816, 0.911], ["O", 0.6113, 0.8035, 0.071], ["Si", 0.2196, 0.1822, 0.641], ["O", 0.6309, 0.1614, 0.7721], ["N", 0.9913, 0.0069, 0.7656], ["N", 0.1713, 0.3093, 0.5774], ["Sc", 0.5231, 0.1962, 0.6309], ["Sc", 0.4527, 0.6564, 0.5586], ["O", 0.2183, 0.9095, 0.719], ["O", 0.6311, 0.628, 0.5903], ["Sc", 0.999, 0.5572, 0.0815], ["O", 0.2363, 0.4236, 0.7902], ["O", 0.3673, 0.717, 0.9136], ["O", 0.8795, 0.4637, 0.9908], ["Sc", 0.3536, 0.4295, 0.1036], ["Sc", 0.6113, 0.1718, 0.2074], ["Si", 0.1468, 0.5291, 0.8389], ["Sc", 0.2579, 0.6225, 0.319], ["Sc", 0.1182, 0.9849, 0.4025], ["Sc", 0.3473, 0.1804, 0.3373], ["N", 0.0561, 0.8668, 0.5359], ["N", 0.0716, 0.4584, 0.4387], ["N", 0.9702, 0.4228, 0.2124], ["Si", 0.8028, 0.6896, 0.2653], ["Sc", 0.0879, 0.1284, 0.9098], ["O", 0.3009, 0.5789, 0.4948], ["N", 0.8283, 0.2245, 0.8791], ["Sc", 0.7096, 0.6666, 0.9962], ["N", 0.199, 0.0885, 0.0679], ["N", 0.8789, 0.6127, 0.3723], ["O", 0.44, 0.3081, 0.7566], ["O", 0.0934, 0.6142, 0.2443], ["Sc", 0.1972, 0.7866, 0.8546], ["Si", 0.8455, 0.1358, 0.4441], ["O", 0.274, 0.3313, 0.2189], ["O", 0.4478, 0.8708, 0.2369], ["O", 0.5347, 0.3756, 0.5624], ["Si", 0.6636, 0.99, 0.5241], ["O", 0.2122, 0.8431, 0.0414], ["O", 0.5953, 0.7068, 0.8476], ["Si", 0.5415, 0.5862, 0.2281], ["Si", 0.4574, 0.6978, 0.8035], ["O", 0.1552, 0.545, 0.9826], ["O", 0.4391, 0.117, 0.1984], ["O", 0.942, 0.1795, 0.1817], ["O", 0.817, 0.8329, 0.2963], ["N", 0.758, 0.1067, 0.5632]]}, "structure_after_r2scan": {"lattice_angstrom": [[10.966, 0.097, 0.11], [0.097, 11.179, -0.053], [0.11, -0.053, 11.151]], "sites_fractional": [["O", 0.4952, 0.3441, 0.13], ["O", 0.7703, 0.1538, 0.3239], ["O", 0.4313, 0.7811, 0.4742], ["N", 0.399, 0.6192, 0.1843], ["Sc", 0.7019, 0.7465, 0.7078], ["Sc", 0.4052, 0.8047, 0.0691], ["Sc", 0.8139, 0.0827, 0.7466], ["Sc", 0.8565, 0.4211, 0.8215], ["N", 0.6308, 0.536, 0.1166], ["O", 0.1403, 0.0723, 0.5818], ["N", 0.2373, 0.1802, 0.7836], ["Sc", 0.1612, 0.4965, 0.596], ["Si", 0.3592, 0.8488, 0.3626], ["N", 0.7785, 0.924, 0.8506], ["O", 0.3323, 0.303, 0.9703], ["Si", 0.9357, 0.9112, 0.8784], ["Sc", 0.5806, 0.4622, 0.7432], ["O", 0.7054, 0.0104, 0.147], ["N", 0.9904, 0.9757, 0.0096], ["Sc", 0.1287, 0.2645, 0.162], ["O", 0.0773, 0.9487, 0.2235], ["Sc", 0.8964, 0.0161, 0.2049], ["O", 0.7202, 0.8647, 0.5634], ["Sc", 0.891, 0.8023, 0.4903], ["O", 0.7537, 0.4252, 0.6806], ["O", 0.2346, 0.7785, 0.3386], ["Sc", 0.3875, 0.1266, 0.0384], ["Si", 0.3129, 0.3033, 0.8271], ["O", 0.4502, 0.9636, 0.9894], ["O", 0.8467, 0.6758, 0.1284], ["O", 0.6095, 0.9891, 0.3888], ["O", 0.938, 0.0144, 0.395], ["O", 0.4864, 0.7997, 0.7124], ["Sc", 0.8421, 0.3197, 0.2942], ["O", 0.3519, 0.1812, 0.5626], ["N", 0.8727, 0.6854, 0.6302], ["N", 0.0132, 0.5222, 0.7662], ["O", 0.4265, 0.5721, 0.709], ["O", 0.5998, 0.1541, 0.9967], ["Sc", 0.7938, 0.5359, 0.5416], ["Si", 0.6731, 0.2339, 0.8938], ["Si", 0.5786, 0.3846, 0.4233], ["O", 0.066, 0.2922, 0.9909], ["Si", 0.0939, 0.9521, 0.6588], ["O", 0.5226, 0.5083, 0.3601], ["N", 0.3159, 0.9809, 0.4263], ["O", 0.7246, 0.402, 0.4128], ["O", 0.533, 0.0221, 0.6074], ["Si", 0.1273, 0.9634, 0.0855], ["O", 0.1681, 0.228, 0.3536], ["Si", 0.9383, 0.6622, 0.7665], ["Sc", 0.8939, 0.3002, 0.0453], ["Si", 0.6201, 0.3955, 0.0703], ["O", 0.94, 0.2455, 0.4481], ["N", 0.005, 0.7732, 0.8487], ["O", 0.5303, 0.2567, 0.3764], ["O", 0.643, 0.6919, 0.2835], ["Si", 0.99, 0.5304, 0.322], ["Sc", 0.3855, 0.9169, 0.6038], ["O", 0.2034, 0.6427, 0.7518], ["Si", 0.0807, 0.3071, 0.452], ["Sc", 0.6381, 0.9634, 0.9806], ["O", 0.8082, 0.6358, 0.8397], ["Sc", 0.6276, 0.881, 0.2486], ["O", 0.7227, 0.3091, 0.1451], ["N", 0.6394, 0.3831, 0.9168], ["O", 0.6096, 0.7984, 0.0593], ["Si", 0.2169, 0.1877, 0.6335], ["O", 0.6363, 0.1702, 0.7675], ["N", 0.9984, 0.011, 0.7692], ["N", 0.143, 0.3111, 0.5873], ["Sc", 0.5213, 0.2111, 0.6303], ["Sc", 0.4584, 0.6088, 0.5322], ["O", 0.2273, 0.9037, 0.7184], ["O", 0.6372, 0.6154, 0.5911], ["Sc", 0.9996, 0.5628, 0.0814], ["O", 0.2359, 0.4236, 0.7888], ["O", 0.3699, 0.7144, 0.9099], ["O", 0.876, 0.4716, 0.9912], ["Sc", 0.3489, 0.4562, 0.0817], ["Sc", 0.6086, 0.1702, 0.2129], ["Si", 0.1501, 0.5349, 0.8356], ["Sc", 0.2495, 0.5936, 0.307], ["Sc", 0.1256, 0.946, 0.4023], ["Sc", 0.3531, 0.1529, 0.373], ["N", 0.0517, 0.8602, 0.5475], ["N", 0.0516, 0.4592, 0.4402], ["N", 0.9613, 0.4272, 0.2094], ["Si", 0.7988, 0.6967, 0.2661], ["Sc", 0.0911, 0.1346, 0.908], ["O", 0.2919, 0.5559, 0.4821], ["N", 0.8326, 0.2263, 0.8812], ["Sc", 0.7111, 0.6514, 0.9984], ["N", 0.1991, 0.0981, 0.0653], ["N", 0.8696, 0.6209, 0.3749], ["O", 0.4454, 0.3171, 0.7599], ["O", 0.0788, 0.6203, 0.2448], ["Sc", 0.1958, 0.7874, 0.8584], ["Si", 0.8521, 0.1241, 0.4427], ["O", 0.2354, 0.4164, 0.2009], ["O", 0.4434, 0.8597, 0.2423], ["O", 0.5342, 0.3924, 0.5627], ["Si", 0.6563, 0.9914, 0.5252], ["O", 0.2161, 0.8512, 0.0378], ["O", 0.5894, 0.6382, 0.8441], ["Si", 0.5421, 0.5888, 0.2301], ["Si", 0.4575, 0.6854, 0.7963], ["O", 0.1616, 0.5565, 0.9784], ["O", 0.4336, 0.1194, 0.2106], ["O", 0.953, 0.1892, 0.1825], ["O", 0.8118, 0.8397, 0.2961], ["N", 0.7593, 0.1004, 0.5602]]}, "run_times": ["r²SCAN and HSE06 on the channel's crystal in our DFT code (8 atoms): 227 s on 16 vCPUs (AMD EPYC).", "melt, quench and vibrations of the glass with PET-MAD, 6 runs (112 atoms): 1,580 to 2,376 s each on 4 vCPUs (AMD EPYC, Intel Xeon).", "r²SCAN relaxation of the glass in our DFT code, 6 runs (112 atoms): 109 to 357 s each on 16 vCPUs (AMD EPYC, Intel Xeon).", "levels of the glass in our DFT code, once with HSE06 and twice with dielectric-dependent PBE0, 6 runs (112 atoms): 243 to 431 s each on 16 vCPUs (AMD EPYC, Intel Xeon).", "melt and quench of the insulator on the channel with PET-MAD, 10 runs (238 atoms): 592 to 5,732 s each on 16 vCPUs (AMD EPYC, Intel Xeon).", "r²SCAN relaxation of the stack in our DFT code, 10 runs (238 atoms): 177 to 465 s each on 16 vCPUs (AMD EPYC, Intel Xeon)."]}